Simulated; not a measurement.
{"material": "amorphous Sn₅₉Zn₄₁ oxide", "nominal_atomic_percent": {"O": 61.39, "Sn": 22.78, "Zn": 15.83}, "how_its_cells_were_made": "The learned potential PET-MAD-S 1.6 cooled 6 melts of about 101 atoms (starting temperature 3300 to 3700 K) at 73 to 240 K/ps, with its pressure corrected to DFT's, to 45% of their starting temperature, and then to 300 K in a few ps. VASP, in r²SCAN+rVV10 without spin, then relaxed each glass's atoms and volume at 0 K. Springs kept the hot anions from pairing. So fast a quench leaves more disorder than a real glass has, and the composition may really crystallise or unmix.", "cell": "Number 2 of 6. One cell's values scatter about the glass's.", "atoms_in_the_cell": {"O": 62, "Sn": 23, "Zn": 16}, "structure": {"method": "A learned potential's quench, last relaxed in r²SCAN+rVV10 by our DFT code.", "cubic_cell_side_angstrom": 10.759, "positions_angstrom": {"O": [[2.7, 2.11, 5.17], [10.64, 9.03, 5.49], [6.67, 0.25, 9.53], [4.57, 3.08, 2.76], [2.4, 5.12, 6.71], [0.05, 9.39, 8.33], [9.07, 5.94, 1.26], [7.68, 8.64, 8.3], [4.94, 3.33, 5.65], [3.24, 4.04, 8.82], [4.08, 5.56, 4.18], [10.33, 9.75, 2.08], [6.81, 1.7, 6.3], [5.19, 0.55, 4.14], [3.33, 0.39, 1.32], [2.4, 7.61, 4.97], [5.62, 10.21, 6.75], [1.45, 2.03, 8.09], [10.39, 3.58, 9.74], [8.06, 8.39, 2.64], [7.52, 3.18, 3.6], [3.1, 10.27, 6.12], [2.68, 4.53, 1.67], [8.44, 5.29, 9.12], [9.08, 1.38, 8.21], [2.06, 8.78, 0.33], [0.62, 7.02, 2.32], [1.37, 4.15, 4.23], [8.83, 1.56, 0.7], [2.53, 7.78, 8.07], [4.97, 8.55, 9.29], [0.82, 0.22, 4.04], [2.56, 9.36, 2.97], [10.51, 6.77, 7.11], [9.47, 5.32, 4.07], [4.65, 1.85, 7.76], [5.53, 9.29, 1.07], [0.51, 0.53, 10.7], [4.75, 7.48, 6.71], [9.98, 1.93, 5.23], [10.19, 3.66, 2.06], [5.79, 5.49, 8.22], [10.41, 4.13, 7.13], [6.52, 0.87, 1.63], [8.11, 7.14, 6.15], [8.45, 9.42, 0.3], [4.84, 5.05, 0.21], [1.29, 5.79, 9.57], [6.52, 5.73, 2.7], [4.23, 7.06, 1.98], [6.82, 7.09, 0.15], [7.93, 4.1, 6.59], [8.1, 0.21, 3.76], [6.94, 3.07, 9.05], [7.23, 3.84, 0.77], [4.64, 2.19, 10.63], [2.0, 2.69, 10.62], [10.21, 7.56, 10.36], [1.34, 1.84, 2.23], [5.55, 8.62, 3.85], [3.19, 10.55, 9.05], [8.35, 10.06, 6.23]], "Sn": [[10.72, 2.37, 0.6], [4.04, 9.22, 7.64], [6.64, 5.22, 10.09], [7.33, 0.33, 7.63], [9.27, 5.51, 6.01], [8.29, 4.55, 2.47], [8.85, 3.4, 8.33], [1.75, 9.45, 4.87], [1.11, 8.02, 9.45], [1.29, 4.08, 8.28], [8.36, 10.67, 1.83], [9.41, 8.52, 7.06], [6.23, 7.67, 2.13], [4.54, 1.23, 5.89], [9.66, 7.86, 1.53], [1.4, 10.45, 1.6], [3.2, 4.1, 5.13], [3.24, 1.85, 9.11], [3.24, 2.45, 1.42], [6.71, 1.97, 10.75], [6.78, 8.97, 10.09], [0.87, 2.21, 4.24], [4.61, 5.09, 2.26]], "Zn": [[4.36, 7.39, 4.78], [9.98, 5.59, 10.29], [6.58, 7.14, 7.34], [8.19, 2.55, 5.25], [9.7, 10.71, 4.84], [6.15, 1.97, 3.22], [3.93, 5.93, 7.84], [0.14, 0.58, 8.7], [3.89, 9.62, 10.67], [0.48, 5.2, 2.86], [1.54, 6.87, 6.45], [4.51, 10.13, 2.71], [2.41, 7.54, 2.12], [2.91, 5.0, 10.54], [5.93, 3.55, 7.3], [6.74, 9.9, 4.78]]}}, "density": {"method": "The volume that VASP's r²SCAN+rVV10 gave after the learned potential's quench.", "known_error": "It was 4% from the measured density (root mean square) in 45 oxide glasses and dense films.", "g_per_cm3": 6.36}, "thermal_conductivity": {"method": "Calculated by the harmonic theory of Allen and Feldman, in r²SCAN+rVV10 without spin, by our plane-wave PAW DFT code. That relaxed the cell's atoms again at its volume, to 0.003 eV/Å, and found its force constants by perturbation theory, at 500 eV and Γ. They were interpolated to 4×4×4 wavevectors, with the long-ranged forces of the Born charges. A mode's diffusivity sums its couplings to the others by the heat flux, and we gave that sum's delta function a Gaussian's standard deviation of 1 meV, which is four spacings of the lower half of the modes. The modes have Bose–Einstein statistics, and the structure is frozen at every temperature. Anharmonicity, the long free paths of sound waves, any electrons' heat and a film's interfaces are left out.", "known_error": "It usually reads low, and it failed its check on films. For about 55 bulk oxide glasses at room temperature, it gave a median 0.8 of the measured value, and 0.65 to 1.1 for eight in ten. About a quarter of those were measured as diffusivities, which we multiplied by our own heat capacities. For 19 oxide and nitride films the median was 0.8 too, but that range was 0.5 to 1.6, and it predicted the changes between one laboratory's films no better than assuming none. In–Zn and In–Ga–Zn oxides read 0.45 to 0.75, and no oxide of Hf or Zr could be checked. Other temperatures are nearly unchecked, and the cold values can be much lower still, as Si₃N₄'s was at 100 K.", "at_300_k_w_per_m_k": 0.843, "along_x_y_and_z_at_300_k_w_per_m_k": [0.896, 0.875, 0.759], "by_temperature_w_per_m_k": {"100 K": 0.455, "150 K": 0.61, "200 K": 0.717, "250 K": 0.792, "300 K": 0.843, "400 K": 0.907, "500 K": 0.941, "600 K": 0.961}}, "dielectric_response": {"method": "Perturbation theory in r²SCAN+rVV10 by our DFT code, on a shifted 2×2×2 mesh, with the ions' part from the harmonic modes at Γ. One soft mode can dominate that part in a cell.", "known_error": "These weren't themselves checked against measurements. In 356 oxide cells both constants were a median 2% above those of a method in VASP, whose static constant erred by about 25% against measured oxides. That one was 1.6 to 1.8 times too high for five of nine films with much La or Zr, and only 0.4 to 0.6 of the four highest measured constants, those of Nb₂O₅, SrTa₂O₆, LaLuO₃ and a bismuth borate.", "electronic_dielectric_constant": 4.26, "static_dielectric_constant": 16.2, "mean_born_charges_e": {"O": -2.07, "Sn": 4.04, "Zn": 2.24}}, "notes_on_the_results": {"remarks": ["1 of the 6 melts showed Bragg peaks at first, and ended amorphous only when cooled again, faster."]}, "run_times": ["r²SCAN+rVV10 relaxation, perturbation theory with a field and Allen–Feldman sums in our DFT code (101 atoms): 568 s on 16 vCPUs (AMD EPYC)."]}